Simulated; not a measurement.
{"series": "CH3CH(CH3)CHC(CH3)CH3*, on the clean faces of conductors", "what_changes": "the face", "about": "These values are gathered from the members' own records, and the series may have further members that aren't given here. A pair of members is compared in the methods that have both. The methods disagree on it if two put it in opposite orders, each by more than any stated margin, and it's otherwise too close to tell if one is within that margin. Signs are counted likewise. A percentage is null where the mean size is within the margin. Agreement between methods doesn't show that they're right.", "quantities": [{"quantity": "the energy of CH3CH(CH3)CHC(CH3)CH3(g) → CH3CH(CH3)CHC(CH3)CH3*, in eV", "methods_and_checks": ["Plane-wave PAW DFT. rev-vdW-DF2 made the structures and vibrations, from starts that learned potentials proposed, and r²SCAN+rVV10, optB88-vdW and RPBE are single points on those structures. optB88-vdW is close kin to rev-vdW-DF2, so their agreement shows little, and RPBE has no dispersion, so it binds large fragments too weakly. A star marks what is adsorbed. Each fragment is alone in its cell on a clean face, where a film that grows is crowded and rough. Energies are electronic, with no zero-point energy unless they say so. Against 9 binding energies of H, O and small molecules on Ru, Rh and Ir, derived from measurements, the mean absolute error was 0.33 eV (29% of the mean size) in rev-vdW-DF2, 0.49 (43%) in r²SCAN+rVV10, 0.33 (29%) in optB88-vdW and 0.29 (25%) in RPBE. In rev-vdW-DF2, all of them were too strong. RPBE's error is mostly that of NH₃ and two alkanes, which it binds too weakly or not at all. In rev-vdW-DF2, 7 differences between them of over 0.2 eV (0.61 on average) were 25% off, and 100% had the right sign. So rev-vdW-DF2 missed our pass mark (0.2 eV and 25%, with differences under 50% off and 85% right in sign). Trends between faces are barely tested. No measured case had a halogen, a precursor or a large ligand, or was on Mo or a compound."], "members": [{"member": "Ru(0001)", "rev-vdW-DF2": -1.35, "r²SCAN+rVV10": -1.75, "optB88-vdW": -1.28, "RPBE": 0.61}, {"member": "Ru(10-11)", "rev-vdW-DF2": -1.5, "r²SCAN+rVV10": -1.87, "optB88-vdW": -1.47, "RPBE": 0.37}, {"member": "Ru(10-15)", "rev-vdW-DF2": -1.97, "r²SCAN+rVV10": -2.38, "optB88-vdW": -1.91, "RPBE": -0.34}], "agreement": {"margin": 0.05, "all methods but RPBE": {"on_each_member's_sign": {"agree": 3, "disagree": 0}, "on_each_pair's_order": {"agree": 3, "disagree": 0}}, "all methods": {"on_each_member's_sign": {"agree": 1, "disagree": 2}, "on_each_pair's_order": {"agree": 3, "disagree": 0}}, "r²SCAN+rVV10 against rev-vdW-DF2": {"on_each_member's_sign": {"agree": 3, "disagree": 0}, "on_each_pair's_order": {"agree": 3, "disagree": 0}, "mean_difference": -0.393, "mean_absolute_difference_as_percent_of_the_mean_size": 24.5, "mean_absolute_difference_in_changes_between_members_as_percent_of_their_mean_size": 6.5}, "optB88-vdW against rev-vdW-DF2": {"on_each_member's_sign": {"agree": 3, "disagree": 0}, "on_each_pair's_order": {"agree": 3, "disagree": 0}, "mean_difference": 0.0533, "mean_absolute_difference_as_percent_of_the_mean_size": 3.3, "mean_absolute_difference_in_changes_between_members_as_percent_of_their_mean_size": 6.5}, "RPBE against rev-vdW-DF2": {"on_each_member's_sign": {"agree": 1, "disagree": 2}, "on_each_pair's_order": {"agree": 3, "disagree": 0}, "mean_difference": 1.82, "mean_absolute_difference_as_percent_of_the_mean_size": 113.3, "mean_absolute_difference_in_changes_between_members_as_percent_of_their_mean_size": 53.2}}}]}